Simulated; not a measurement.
{"film": "amorphous InGaZnO₄", "defect": "two H in an oxygen vacancy", "method": "Plane-wave PAW DFT in VASP 6.6.1, with the potentials In_d, Ga_d_GW, Zn, O and H, at 450 eV, in a periodic amorphous cell of about 72 metal atoms, made self-consistent at the one k-point (¼, ¼, ¼). Each run begins with a rough one in PBEsol, which in a charged cell gives a BRMIX warning, as it starts from neutral atoms. Every run is a single point at a structure that r²SCAN relaxed in our DFT code, in a cell that a learned potential had quenched. A defect's structure is a minimum from a search about one site. It needn't be the lowest there, nor its charge the stable one. The cell has one defect for about 100 O, and a uniform background cancels any charge. Its O are matched to the perfect film's by the least movement, which also names any vacant site, and a distance from the defect is from the nearest of that site and its H. r²SCAN and LAK are meta-GGAs, and HSE06 is a screened hybrid. A quadrupole coupling, as NMR sees it, is C_Q = eQV_zz/h, where V_zz is the largest principal value in size of the electric field gradient at the nucleus, with the atoms at rest and no spin. η is that tensor's asymmetry, from 0 to 1, and near 1 the sign of C_Q means little. Q is 2.85783 for ²H, −25.58 for ¹⁷O, 772 for ¹¹⁵In, 107 for ⁷¹Ga and 122 for ⁶⁷Zn, in mb (Pyykkö, Mol. Phys. 116, 1328, 2018), the last good to 8%. The cores are frozen, so their polarisation is left out. The atoms described are any H, any hydroxyl's O, the nearest metal to any H on metal and, where electrons are trapped, the nearby metal or pair of metals whose spheres gain most s electrons in r²SCAN. Beside an H, those must also match the metals that hold the electrons in our DFT code. If that leaves no O or no metal, the most changed one is added, which is that within 4 Å whose 1s level the defect moves most, up or down. In, Ga and Zn count as bonded to O within 2.65, 2.35 and 2.5 Å, and to H within 2.45, 2.2 and 2.25, and H to O within 1.3.", "film's_making": "The film is modelled by 8 cubic, periodic and stoichiometric cells of 168 atoms, with no surface and no hydrogen of their own. A learned potential cooled each from a melt, at 10 K/ps from 1,900 to 700 K, at no pressure. r²SCAN relaxed the cells to zero pressure, though a cube keeps a shear stress of about 1 GPa, and aged them: it put a vacancy (neutral, and +2) or a proton at each O, or a hydride beside each metal atom, relaxed, undid that and relaxed again, and kept any form that was over 0.04 eV lower with no O–O or metal–metal bond. A wider search can still find lower ones. A sputtered or ALD film isn't made so, and its structure may differ.", "known_errors": "Against PySCF's r²SCAN with all electrons in 11 small molecules, the gradients at In, Ga and Zn were on average 10 to 12% too small with the usual potentials, and 2 to 4% with semicore ones, which free the next s and p shells. With either they were about 4% too small at O, and 3% too large at H. In four cells of amorphous InGaZnO₄, semicore potentials raised In's by 10%, Ga's by 9% and Zn's by 4%. No value here is corrected for that. In five defects' cells with the usual potentials, a cutoff of 600 eV or four k-points moved an element's in r²SCAN by under 1% on average. No larger cell was tried, and no second code has repeated a film.", "lab_check": "Against seven measured couplings of Zn, Ga and O in crystalline oxides and hydroxides, r²SCAN's median miss was 20%, which misses our bar of 15%, LAK's 20% and HSE06's 18%. r²SCAN's were 20 to 26% too small at three Ga, 43% at the one Zn, and up to 17% too large at three O. With semicore potentials, which we tried afterwards, its median miss was 18%. We found none at In or H, or in a film.", "series": "Quadrupole couplings: pairs of H in oxygen vacancies in amorphous InGaZnO₄", "cell": {"name": "cell 5, site 92", "atoms_with_no_defect": "In24 Ga24 Zn24 O96", "side_Å": 12.84, "film's_density_g/cm³": 5.84}, "charge": "0", "hydrogen_is": "two H on metals", "metals_about_the_vacant_site_in_the_perfect_film": "In3Ga", "atoms_within_4_Å_of_the_defect_or_described_below,_by_their_numbers_in_this_cell,_xyz_in_Å": "the vacant site: -2.01 0.87 -0.45; H 167: 0.00 0.00 0.00; H 168: -2.13 0.73 -0.31; Ga 32: -0.92 0.00 -1.39; Zn 65: 0.59 0.10 1.58; In 4: -3.62 -0.40 0.55; In 12: -1.85 2.29 1.02; O 76: -2.12 0.74 -2.75; O 77: -1.10 -1.86 -1.22; O 117: 0.46 1.00 -2.25; Zn 53: -0.36 -2.41 0.70; In 23: -3.73 1.87 -2.06; O 105: -3.19 3.20 -0.42; O 139: 2.22 1.02 1.08; O 122: 1.32 -1.68 1.63; O 165: -3.63 1.46 1.87; O 152: -4.85 1.09 -0.47; O 135: -1.94 -1.29 1.62; O 142: -0.77 1.09 2.53; O 154: 0.12 2.88 0.13; Zn 62: 1.88 -0.26 -2.56; O 85: -4.19 -1.54 -1.23; O 83: 2.67 -1.50 -1.26; Ga 47: 0.46 2.82 -1.76; In 9: 3.23 -0.71 0.57; Ga 39: 1.84 2.78 0.96; Zn 58: -4.94 2.65 0.92; O 146: -1.00 3.79 -2.36; Ga 31: -1.63 -0.49 3.26; O 124: 0.95 -3.71 -0.66; Zn 66: -2.73 -3.00 -1.33; Zn 60: 0.06 -3.11 -2.38", "nuclei": [{"nucleus": "²H of atom 167", "is": "an H on metal", "neighbours_(and_how_many_O_each_metal_has)": "Ga at 1.67 Å (3 O), Zn at 1.69 Å (3 O); nearest O at 2.48 and 2.51 Å; H at 2.27 Å", "C_Q_MHz": {"r²SCAN": 0.095, "LAK": 0.098, "HSE06": 0.099}, "η": {"r²SCAN": 0.03, "LAK": 0.03, "HSE06": 0.03}}, {"nucleus": "²H of atom 168", "is": "an H on metal", "neighbours_(and_how_many_O_each_metal_has)": "Ga at 1.77 Å (3 O), In at 2.06 Å (5 O), In at 2.07 Å (5 O); nearest O at 2.44 and 2.69 Å; H at 2.27 Å", "C_Q_MHz": {"r²SCAN": 0.036, "LAK": 0.037, "HSE06": 0.037}, "η": {"r²SCAN": 0.91, "LAK": 0.92, "HSE06": 0.93}}, {"nucleus": "¹⁷O of atom 146", "is": "the most changed O within 4 Å", "neighbours_(and_how_many_O_each_metal_has)": "Ga at 1.85 Å (4 O), In at 2.12 Å (5 O), In at 2.15 Å (5 O)", "from_the_defect_Å": 3.63, "in_the_perfect_film": "Ga at 1.90 Å (4 O), In at 2.18 Å (5 O), In at 2.23 Å (6 O), In at 2.56 Å (6 O)", "moved_from_there_Å": 0.33, "in_the_perfect_film_in_r²SCAN": {"C_Q_MHz": -2.15, "η": 0.71}, "C_Q_MHz": {"r²SCAN": 4.39, "LAK": 3.99, "HSE06": 4.68}, "η": {"r²SCAN": 0.42, "LAK": 0.46, "HSE06": 0.4}}, {"nucleus": "⁷¹Ga of atom 32", "is": "the nearest metal to an H on metal", "neighbours": "O at 1.88, 1.91 and 1.96 Å; H at 1.67 and 1.77 Å; nearest metal Zn at 3.04 Å", "from_the_defect_Å": 1.67, "in_the_perfect_film": "O at 1.83, 1.83, 1.85 and 1.89 Å; nearest metal Zn at 3.04 Å", "moved_from_there_Å": 0.32, "in_the_perfect_film_in_r²SCAN": {"C_Q_MHz": -15.1, "η": 0.93}, "C_Q_MHz": {"r²SCAN": 19.3, "LAK": 19.4, "HSE06": 20.1}, "η": {"r²SCAN": 0.4, "LAK": 0.39, "HSE06": 0.41}}], "other_atoms_within_4_Å": {"columns": "the atom (and its neighbours), its distance from the defect in Å, C_Q in MHz in the perfect film in r²SCAN, the same here in r²SCAN, LAK and HSE06, and η here in r²SCAN", "rows": ["Zn 65 (3 O and 1 H, was 4 O) 1.69 42.7 16.6 16.7 17.1 0.69", "In 4 (5 O and 1 H, was 6 O) 2.06 99 86 85 90 0.78", "In 12 (5 O and 1 H, was 6 O) 2.06 -148 109 107 115 0.95", "O 76 (InGa2) 2.30 5.73 6.26 5.91 6.49 0.15", "O 77 (GaZn3) 2.48 -4.02 -3.73 -3.58 -3.88 0.14", "O 117 (Ga2Zn) 2.51 5.76 5.36 5.08 5.51 0.55", "Zn 53 (5 O) 2.54 -7.4 5.2 5.4 5.5 0.71", "In 23 (5 O, was 6 O) 2.56 141 144 145 155 0.81", "O 105 (In3Zn) 2.62 1.90 1.75 -1.64 1.93 0.96", "O 139 (InGaZn) 2.67 5.81 5.29 4.96 5.47 0.90", "O 122 (In2Zn2) 2.69 -2.85 4.04 3.78 4.19 0.77", "O 165 (In2Zn2) 2.74 2.57 3.56 3.35 3.64 0.35", "O 152 (In3Zn) 2.75 3.22 3.45 3.31 3.59 0.16", "O 135 (InGaZn) 2.80 5.83 5.66 5.38 5.81 0.36", "O 142 (In2GaZn) 2.86 -2.03 2.09 1.95 2.21 0.95", "O 154 (InGa2) 2.88 3.62 4.48 4.22 4.67 0.63", "Zn 62 (4 O) 3.18 -13.5 -15.6 -15.8 -16.3 0.79", "O 85 (InGaZn2) 3.20 -2.88 -2.95 -2.80 -3.11 0.86", "O 83 (In2GaZn) 3.31 2.82 2.27 2.14 2.34 0.73", "Ga 47 (4 O) 3.36 -13.4 16.4 16.5 17.0 0.69", "In 9 (6 O) 3.36 -268 244 243 257 0.84", "Ga 39 (4 O) 3.47 20.6 25.6 25.8 26.6 0.57", "Zn 58 (5 O) 3.62 20.8 31.9 32.6 31.9 0.38", "Ga 31 (4 O) 3.68 24.9 23.2 23.3 24.5 0.57", "O 124 (Ga2Zn2) 3.88 -2.91 -2.89 2.73 -3.07 0.98", "Zn 66 (5 O) 3.91 11.1 13.4 13.7 13.4 0.70", "Zn 60 (6 O) 3.92 16.0 17.2 17.8 17.4 0.33"]}, "run_times": ["r²SCAN ground state, with core levels and field gradients, in VASP, 2 runs (168 to 169 atoms): 502 to 999 s each on 16 vCPUs (AMD EPYC, Intel Xeon).", "LAK ground state, with core levels and field gradients, in VASP (169 atoms): 1,095 s on 16 vCPUs (AMD EPYC).", "HSE06 ground state, with core levels and field gradients, in VASP (169 atoms): 3,660 s on 16 vCPUs (Intel Xeon)."]}